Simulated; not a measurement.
{"formula": "Sc4Ru2RhSn", "space_group": "R-3m", "property": "optical response and colour of a metal", "method": {"name": "r²SCAN", "program": "dft", "known_error": "In our tests on 21 metals, its reflectance near 633 nm missed the measured one by 4 percentage points in the median, but by 19 to 28 in copper, TiN and AuAl₂, and in an earlier test by 38 in VN."}, "notes": ["The spectrum is that of independent particles, without local fields or spin–orbit coupling. The free electrons' damping isn't calculated, but taken as 0.1 eV. The transitions between bands are smeared by 0.1 eV, and their lifetimes, which would smooth peaks and dips, are left out.", "A reflectance is a flat surface's at normal incidence, and the colour is that of its mirror reflection in daylight. They and ε are means over polarisations. The film is free-standing and has that mean ε, and the sunlight is AM1.5G. The sphere is far smaller than the wavelength, and a value for a range is a mean over photon energy. The dip is the lowest clear local minimum from 390 to 750 nm, and its place is only rough.", "The lowest plasmon is taken as the first energy at which ε₁ rises through zero with an ε₂ under 2, or under 5 if that zero is sharp. The strongest peak of energy loss can lie far higher. Over 8 eV ε₁ often grazes zero, so the plasmon can be many eV wide, and another zero could have counted. Its energy hasn't been tested against measurement."], "values": {"unscreened_plasma_energy_of_free_electrons_eV": 3.84, "least_unscreened_plasma_energy_over_polarisations_eV": 3.55, "polarisation_of_plasmon_and_onset": "across c", "lowest_plasmon_eV": 13.35, "interband_onset_eV": null, "reflectance_percent": {"450 nm": 40, "550 nm": 40, "633 nm": 47, "650 nm": 49}, "permittivity_at_633_nm": {"ε1": -1.0, "ε2": 12}, "dip_in_reflectance": {"wavelength_nm": 530, "reflectance_percent": 39}, "interband_ε2": {"0.5 eV": 50, "0.75 eV": 82, "1 eV": 48, "1.25 eV": 27, "1.5 eV": 19, "2 eV": 11, "3 eV": 12, "5 eV": 12}, "plasmonic_quality_−ε1/ε2_at_633_nm": 0.09, "colour_CIELAB": {"L*": 70, "a*": 4, "b*": 2, "C*": 5}, "sunlight_absorbed_by_an_opaque_piece_percent": 43, "daylight_through_a_10_nm_film_percent": 37, "width_of_hyperbolic_range_eV": 0.0, "absorption_of_a_small_sphere_in_water_um2_per_um3": {"400 to 700 nm": 16, "700 to 1350 nm": 5.9}, "mean_interband_ε2_from_800_to_2500_nm": 47}, "structure": {"cell": {"a": 4.627, "c": 22.884}, "sites": [["Sc", "6c", 0, 0, 0.1175], ["Sc", "6c", 0, 0, 0.3701], ["Ru", "6c", 0, 0, 0.2492], ["Rh", "3a", 0, 0, 0], ["Sn", "3b", 0, 0, 0.5]], "relaxed_in": "r²SCAN", "starting_structure": "a calculated one from the Alexandria database"}, "ground_state": {"method": "r²SCAN", "program": "dft", "energy_above_hull_meV_per_atom": 40, "magnetic_order": "none"}, "notes_on_the_results": {"notes": ["The free electrons' plasma energy is 3.84 eV (4.0 across c and 3.5 along c). The plasmon is given for light polarised across c, where the crystal conducts best. That polarisation's ε₁ first rises through zero at 0.52 eV, but with an ε₂ of 60 that is too damped to count as a plasmon. The lowest zero that is sharp, or has little loss, is the plasmon at 13.35 eV.", "Up to 8 eV, the mean ε₂ of the transitions between bands has local peaks of 83 at 0.8 eV and 19 at 3.7 eV. For light polarised across c, the ε₂ of the transitions between bands is already over 1 at 0.3 eV, the lowest energy that is looked at, so no onset is given. A clear window, in which it stays under 1 just above the plasmon, is looked for only where the plasmon lies under 5 eV.", "Between 0.5 and 5 eV, a small sphere of it in water absorbs with its most prominent peak at 2.02 eV, where its cross-section for each volume is 17 μm² per μm³ and ε is −0.24 + 12i for the polarisation that absorbs most. By 5 eV that cross-section has risen further, to 46. The sphere's plasmon needs ε₁ near −3.5 and a small ε₂.", "From 3.85 eV to 4.16 eV, ε₁ is negative for one polarisation and positive for another, and that is the widest of several such stretches. But to count as hyperbolic it has to be larger in size than ε₂ in both, and no such range is 0.05 eV wide. Within that stretch it comes nearest at 3.90 eV, where ε is −0.63 + 18i across c and 0.68 + 17i along c."]}, "run_times": {"this_property": ["r²SCAN single point with independent-particle optics (8 atoms, 500 k-points, 131 bands, k·p interpolation between the k-points): 93 s on 4 vCPUs (AMD EPYC)."]}}